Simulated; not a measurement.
{"formula": "RuC4O4I2", "space_group": "C2/c", "property": "relaxed structure and formation energy", "method": {"name": "r²SCAN+rVV10", "program": "dft", "known_error": "On crystals of molecules or chains in our tests, it missed measured formation enthalpies by 0.07 eV per atom and volumes by 3% on average. Its competing phases and elements may have used any of our builds. Put on one zero, their energies agreed within 0.13 meV per atom in nine of ten, but about one magnetic run in fifty ended in another state."}, "notes": ["The values with spin–orbit coupling rest on a further run, with no atom moved. All the others leave it out.", "The hull is built from a list of measured and predicted phases of these elements, in the same method. Most of those were relaxed by a learned potential and then loosely by DFT, which in a few left the potential's cell as it was.", "In our tests the cohesive energies of 22 transition metals missed by 0.4 eV per atom on average, and a compound carries its elements' errors in proportion.", "The cohesive energy is relative to free atoms, and not to free molecules.", "A label such as C1 counts that element's sites, in the structure's order.", "Our list of phases has no other structure of this formula, so none was compared.", "In a crystal of molecules, the gap in r²SCAN+rVV10 was typically 35 to 45% narrower than by G₀W₀ in our tests.", "With spin–orbit coupling a gap in r²SCAN+rVV10 is usually too narrow, so it needn't be nearer the real one than the gap without."], "values": {"formation_energy_eV_per_atom": -0.657, "energy_above_hull_meV_per_atom": 133, "cohesive_energy_eV_per_atom": 5.37, "band_gap_eV": 2.58, "gap_is_direct": false, "least_direct_gap_eV": 2.6, "density_g_per_cm3": 3.26, "volume_Å3_per_atom": 21.6, "magnetic_order": "none", "formation_energy_with_spin_orbit_eV_per_atom": -0.654, "band_gap_with_spin_orbit_eV": 2.42, "least_direct_gap_with_spin_orbit_eV": 2.44, "dimensions_of_bonding": 0, "is_polar": false, "nearest_neighbours_Å": {"C–O": 1.13, "Ru–C": 1.91, "Ru–I": 2.76}, "neighbours": {"Ru": "4 C (2 at 1.91 and 2 at 1.97 Å) and 2 I at 2.76 Å [RuC₄I₂ octahedron, angles 85 to 96°]", "C1": "1 O at 1.13 Å and 1 Ru at 1.91 Å (O–C–Ru 178°)", "C2": "1 O at 1.13 Å and 1 Ru at 1.97 Å (O–C–Ru 177°)", "O1": "1 C at 1.13 Å", "O2": "1 C at 1.13 Å", "I": "1 Ru at 2.76 Å"}, "shortest_distances_of_other_pairs_Å": {"Ru–O": 3.04}, "lowest_mixture_of_other_formulas": [{"formula": "CO2", "space_group": "Pa-3", "share_of_atoms": 0.545, "formation_energy_eV_per_atom": -1.384, "structure_is_from": "the Materials Project"}, {"formula": "RuI3", "space_group": "R-3", "share_of_atoms": 0.242, "formation_energy_eV_per_atom": -0.144, "structure_is_from": "Alexandria"}, {"formula": "C", "share_of_atoms": 0.182}, {"formula": "Ru", "share_of_atoms": 0.03}], "energy_above_that_mixture_meV_per_atom": 133}, "structure": {"cell": {"a": 7.074, "b": 10.823, "c": 12.433, "beta": 93.05}, "sites": [["Ru", "4e", 0, 0.0067, 0.25], ["C", "8f", 0.1168, 0.1243, 0.1602], ["C", "8f", 0.2272, -0.0113, 0.3473], ["O", "8f", 0.1422, 0.5273, 0.5981], ["O", "8f", 0.1879, 0.1916, 0.1053], ["I", "8f", 0.1654, 0.1692, 0.6241]], "relaxed_in": "r²SCAN+rVV10", "before_relaxation": {"source": "a calculated one from the Materials Project", "space_group": "C2/c", "cell": {"a": 7.222, "b": 11.146, "c": 12.852, "beta": 91.05}, "sites": [["Ru", "4e", 0, 0.0167, 0.25], ["C", "8f", 0.1138, 0.1289, 0.1573], ["C", "8f", 0.2275, 0.0082, 0.3382], ["O", "8f", 0.1383, 0.4959, 0.6125], ["O", "8f", 0.1821, 0.1947, 0.1002], ["I", "8f", 0.1582, 0.1586, 0.6248]]}}, "notes_on_the_results": {"notes": ["DFT reaches this structure both by itself and after a learned potential has taken the relaxation's first steps. No distortion of lower symmetry was looked for, except any that an order of spins or orbitals brings, so the crystal may be unstable against one.", "The strongest bonds, judged by their lengths, form separate RuC₄O₄I₂ groups, and the shortest contact between those is O–O at 3.06 Å.", "The formation energy is relative to hcp Ru, graphite, O₂ molecules and solid I₂.", "No moments survive from a start with parallel spins.", "The band gap is indirect, from a point near k = (0.31, 0.06, −0.22) to a point near k = (0.4, 0, 0.17). At their nearest, the two edges' k-points lie 0.22 Å⁻¹ apart. The least direct gap lies at a point near k = (0.4, 0, 0). Here k is in the reciprocal axes of the conventional cell."]}, "run_times": {"relaxation_and_ground_state": ["The learned potential PET-MAD, first guess at the structure, which DFT may not use (22 atoms): 16 s on 4 vCPUs (Intel Xeon).", "r²SCAN+rVV10 single point, 2 runs (22 atoms, spin-polarised): 14 s (16 k-points) and 22 s (18 k-points) on 16 vCPUs (Intel Xeon).", "r²SCAN+rVV10 single point (22 atoms, 18 k-points): 19 s on 4 vCPUs (Intel Xeon).", "r²SCAN+rVV10 relaxation, 3 runs (22 atoms): from 11 s (96 k-points, 2 steps) to 18 s (16 k-points, 7 steps) on 16 vCPUs, summing to 44 s.", "r²SCAN+rVV10 single point with band energies, 2 runs (22 atoms, 24 k-points): 14 s (bands at 37 k-points) and 18 s (bands at 51 k-points) on 16 vCPUs (Intel Xeon).", "r²SCAN+rVV10+SOC single point with band energies, 2 runs (22 atoms, 18 k-points): 15 s (bands at 15 k-points) and 25 s (with a search for the band edges over many further k-points) on 16 vCPUs.", "Together these used 43 vCPU-minutes."]}}